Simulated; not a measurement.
{"formula": "La3YS4", "space_group": "C2/m", "property": "band gap", "method": {"name": "HSE06, without phonons or spin–orbit coupling", "program": "dft", "known_error": "In our tests HSE06 closed several narrow gaps, of up to 0.3 eV, and an optical one of 0.75 eV. A zero can also be false where the real crystal has a lower symmetry."}, "notes": ["The calculation keeps the crystal's symmetry, so it could miss a gap that needs orbitals or charges to order, or atoms to pair."], "structure": {"cell": {"a": 13.63, "b": 4.092, "c": 7.101, "beta": 100.11}, "sites": [["La", "2a", 0, 0, 0], ["La", "4i", 0.2541, 0, 0.7531], ["Y", "2d", 0, 0.5, 0.5], ["S", "4i", 0.1173, 0, 0.3861], ["S", "4i", 0.3783, 0, 0.1398]], "relaxed_in": "r²SCAN", "starting_structure": "a guess, made by putting other elements into another crystal's structure, and relaxing or resizing it with learned potentials"}, "values": {"band_gap_eV": 0.0}, "ground_state": {"method": "r²SCAN", "program": "dft", "energy_above_hull_meV_per_atom": 7, "band_gap_eV": 0.0, "magnetic_order": "none"}, "run_times": {"this_property": ["HSE06 single point with band energies (8 atoms, 80 k-points, bands at 9 k-points): 3.6 min on 16 vCPUs (AMD EPYC)."]}}